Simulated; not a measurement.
{"formula": "Tl2PbHgBr6", "space_group": "R3", "property": "relaxed structure and formation energy", "method": {"name": "r²SCAN+rVV10", "program": "dft"}, "notes": ["A learned potential took the relaxation's first steps, and DFT finished it. No distortion of lower symmetry was looked for, except any that an order of spins or orbitals brings, so the crystal may be unstable against one.", "The values with spin–orbit coupling rest on a further run, with no atom moved. All the others leave it out. In our tests on four compounds of Pb, formation energies lay 0.12 eV per atom below measured enthalpies on average without the coupling, and 0.03 below with it.", "The hull is built from a list of measured and predicted phases of these elements, in the same method. Most of those were relaxed by a learned potential and then loosely by DFT, which in a few left the potential's cell as it was.", "Without spin–orbit coupling, which lowers free atoms of Tl, Pb, Bi and Po, the cohesive energy is too high.", "A label such as Tl1 counts that element's sites, in the structure's order.", "The formation energy is relative to hcp Tl, fcc Pb, solid Hg and solid Br₂.", "Our list of phases has no other structure of this formula, so none was compared.", "With spin–orbit coupling a gap in r²SCAN+rVV10 is usually too narrow, so it needn't be nearer the real one than the gap without."], "caution": "Some of these results are doubtful; see the notes after them.", "structure": {"cell": {"a": 7.946, "c": 19.03}, "sites": [["Tl", "3a", 0, 0, 0], ["Tl", "3a", 0, 0, 0.4998], ["Pb", "3a", 0, 0, 0.7247], ["Hg", "3a", 0, 0, 0.2249], ["Br", "9b", 0.0744, 0.3322, 0.2968], ["Br", "9b", 0.0852, 0.7267, 0.8002]], "relaxed_in": "r²SCAN+rVV10", "before_relaxation": {"source": "a calculated one from the Alexandria database", "space_group": "R3", "cell": {"a": 8.003, "c": 20.115}, "sites": [["Tl", "3a", 0, 0, 0], ["Tl", "3a", 0, 0, 0.4994], ["Pb", "3a", 0, 0, 0.716], ["Hg", "3a", 0, 0, 0.2167], ["Br", "9b", 0.0763, 0.3352, 0.2862], ["Br", "9b", 0.0868, 0.7317, 0.7914]]}}, "values": {"formation_energy_eV_per_atom": -0.815, "energy_above_hull_meV_per_atom": 66, "cohesive_energy_eV_per_atom": 2.56, "band_gap_eV": 1.64, "gap_is_direct": false, "least_direct_gap_eV": 2.15, "density_g_per_cm3": 6.2, "volume_Å3_per_atom": 34.69, "magnetic_order": "none", "formation_energy_with_spin_orbit_eV_per_atom": -0.749, "band_gap_with_spin_orbit_eV": 1.53, "least_direct_gap_with_spin_orbit_eV": 2.0, "dimensions_of_bonding": 3, "is_polar": true, "nearest_neighbours_Å": {"Hg–Br": 2.76, "Pb–Br": 2.95, "Tl–Br": 3.29}, "neighbours": {"Tl1": "6 Br (3 at 3.32 and 3 at 3.39 Å)", "Tl2": "6 Br (3 at 3.29 and 3 at 3.46 Å)", "Pb": "6 Br (3 at 2.95 and 3 at 3.01 Å) [PbBr₆ octahedron, angles 86 to 98°]", "Hg": "6 Br (3 at 2.76 and 3 at 2.84 Å) [HgBr₆ octahedron, angles 86 to 98°]", "Br1": "1 Hg at 2.76 Å, 1 Pb at 3.01 Å and 2 Tl at 3.32 and 3.46 Å", "Br2": "1 Hg at 2.84 Å, 1 Pb at 2.95 Å and 2 Tl at 3.29 and 3.39 Å"}, "lowest_mixture_of_other_formulas": [{"formula": "TlHgBr3", "space_group": "Pnma", "share_of_atoms": 0.417, "formation_energy_eV_per_atom": -0.725, "structure_is_by_analogy": true}, {"formula": "TlPb2Br5", "space_group": "P2_1/c", "share_of_atoms": 0.4, "formation_energy_eV_per_atom": -1.051, "structure_is_from": "the Materials Project"}, {"formula": "Tl4HgBr6", "space_group": "P4/mnc", "share_of_atoms": 0.183, "formation_energy_eV_per_atom": -0.865, "structure_is_from": "the Materials Project"}], "energy_above_that_mixture_meV_per_atom": 66}, "notes_on_the_results": {"notes": ["Through its 6 Br, Tl1 shares a face with 1 Hg, edges with 3 Pb, and corners with 6 Tl (Tl–Br–Tl 111 to 113°) and 3 Hg. Through its 6 Br, Tl2 shares a face with 1 Pb, edges with 3 Hg, and corners with 6 Tl (Tl–Br–Tl 111 to 113°) and 3 Pb. Through its 6 Br, Pb shares a face with 1 Tl, edges with 3 Tl, and corners with 3 Tl and 6 Hg. Through its 6 Br, Hg shares a face with 1 Tl, edges with 3 Tl, and corners with 3 Tl and 6 Pb.", "No moments survive from a start with parallel spins.", "The band gap is indirect, from the zone-boundary point k = (0, 0.5, 1) to the zone-boundary point k = (0.5, 0, 0.5). The least direct gap lies at a point near k = (0.44, 0.11, 0.5). Here k is in the reciprocal axes of the conventional cell.", "Spin–orbit coupling narrows the gap in r²SCAN+rVV10 little, if at all. In our tests on such compounds of Pb, Bi or Po, that gap was typically 20 to 30% narrower than HSE06's, which may itself be too wide."], "on_the_method": {"known_error": "On compounds with a large volume per atom in our tests, it missed measured formation enthalpies by 0.06 eV per atom and volumes by 1.7% on average. Its competing phases and elements may have used any of our builds. Put on one zero, their energies agreed within 0.13 meV per atom in nine of ten, but about one magnetic run in fifty ended in another state."}}, "run_times": {"relaxation_and_ground_state": ["The learned potential PET-MAD, first guess at the structure, which DFT may not use (10 atoms): 19 s on 4 vCPUs (AMD EPYC).", "r²SCAN+rVV10 single point, 2 runs (10 atoms): 12 s (16 k-points) and 17 s (3×3×3 k-mesh, spin-polarised) on 4 vCPUs (Intel Xeon).", "r²SCAN+rVV10 relaxation (10 atoms, 3×3×3 k-mesh, 7 steps): 34 s on 4 vCPUs (Intel Xeon).", "r²SCAN+rVV10 relaxation (10 atoms, 5×5×5 k-mesh, 2 steps): 12 s on 16 vCPUs (Intel Xeon).", "r²SCAN+rVV10 single point with band energies, 2 runs (10 atoms, 3×3×3 k-mesh): 4 s (bands at 48 k-points) and 4 s (bands at 45 k-points) on 16 vCPUs (AMD EPYC).", "r²SCAN+rVV10 single point with band energies (10 atoms, 3×3×3 k-mesh, bands at 15 k-points): 11 s on 4 vCPUs (Intel Xeon).", "r²SCAN+rVV10+SOC single point with band energies, 2 runs (10 atoms, 16 k-points): 19 s (bands at 10 k-points) and 19 s (with a search for the band edges over many further k-points) on 16 vCPUs (Intel Xeon).", "Together these used 22 vCPU-minutes."]}}